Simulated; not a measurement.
{"formula": "Al5O6(BO3)", "space_group": "Cmc2_1", "property": "surface energy and band edges", "of": {"face": "(0 1 1)", "terminations": ["O (out of OB), with O (out of AlO3B) at 0.31 Å and Al2O3 at 1.29 Å beneath it as cut", "2 O, with AlO2B (out of AlO3B) at 0.65 Å, B (out of OB) at 0.87 Å and O at 1.02 Å beneath it as cut"]}, "method": {"name": "r²SCAN on a slab", "program": "dft"}, "notes": ["The cut isn't flat, but goes round some atoms.", "The cut breaks 13.6 Al–O (1.77 to 2.21 Å) bonds per nm², for the two new faces together.", "The slab's two sides differ, so its energy and stress are their means, and any pair of numbers is in the order of the terminations.", "The slab is bare and stoichiometric. A learned potential (PET-OMat) chose its cut.", "The remaining notes are on the crystal's structure and ground state.", "The gap in r²SCAN is typically 20 to 30% too narrow, by our tests."], "caution": "Some of these results are doubtful; see the notes after them.", "structure": {"cell": {"a": 5.678, "b": 14.997, "c": 7.698}, "sites": [["Al", "4a", 0, 0.0563, 0.0001], ["Al", "4a", 0, 0.2031, 0.3508], ["Al", "4a", 0, 0.2444, 0], ["Al", "8b", 0.248, 0.116, 0.6844], ["B", "4a", 0, 0.4847, 0.4623], ["O", "4a", 0, 0.0456, 0.6115], ["O", "4a", 0, 0.1478, 0.1473], ["O", "4a", 0, 0.1695, 0.8161], ["O", "4a", 0, 0.3088, 0.2489], ["O", "4a", 0, 0.4536, 0.0911], ["O", "8b", 0.2104, 0.4523, 0.398], ["O", "8b", 0.2428, 0.1903, 0.4843]], "relaxed_in": "r²SCAN", "starting_structure": "a calculated one from the Materials Project", "slab": {"atoms": 150, "thickness_A": 17.1, "surface_cell": {"a": 5.68, "b": 16.86, "gamma": 90.0}}}, "values": {"mean_surface_energy_J_per_m2": null, "ionisation_energy_eV": null, "electron_affinity_eV": null}, "ground_state": {"method": "r²SCAN", "program": "dft", "energy_above_hull_meV_per_atom": 0, "magnetic_order": "none"}, "notes_on_the_results": {"notes": ["As cut, the slab has an electric field inside, from a polar cut or from charge that passes between its sides, and it wasn't relaxed. Another termination of this face needn't have one. Such a field tilts a slab's levels, and makes its energy depend on its thickness. So its figures are unreliable, and none is given as a value."], "on_the_method": {"known_error": "None applies, since it gives no value."}}, "run_times": {"this_property": ["The learned potential PET-OMat, first guess at the structure, which DFT may not use (30 atoms): 11 s on 4 vCPUs (Intel Xeon).", "The learned potential PET-OMat, screening and relaxations of candidate slabs, 6 runs: from 2.3 min (at most 128 atoms, 1 face) to 15 min (at most 128 atoms, 12 faces) on 16 vCPUs, summing to 43 min.", "r²SCAN single point, 13 runs: from 21 s (60 atoms, 9 k-points, cell with vacuum) to 5.6 min (150 atoms, 40 k-points, cell with vacuum) on 16 vCPUs (AMD EPYC), summing to 19 min.", "r²SCAN single point, 9 runs: from 13 s (30 atoms, 48 k-points) to 11 min (30 atoms, 760 k-points) on 4 vCPUs, summing to 15 min.", "r²SCAN single point (30 atoms, 900 k-points): 4 s on one H100 GPU.", "r²SCAN relaxation in a fixed cell, 6 runs (cell with vacuum): from 25 s (90 atoms, 6 k-points, 7 steps) to 51 s (60 atoms, 6 k-points, 12 steps) on 16 vCPUs (AMD EPYC), summing to 3.6 min.", "r²SCAN single point with band energies, 3 runs (90 atoms, cell with vacuum): from 46 s (9 k-points, bands at 16 k-points) to 66 s (12 k-points, bands at 22 k-points) on 16 vCPUs (AMD EPYC), summing to 2.7 min.", "r²SCAN single point with band energies (30 atoms, 36 k-points, bands at 1 k-point): 18 s on 4 vCPUs (AMD EPYC).", "HSE06 single point with band energies (30 atoms, 36 k-points, bands at 1 k-point): 36 s on 16 vCPUs (AMD EPYC).", "HSE06 single point, 3 runs (60 atoms, cell with vacuum): from 7.0 min (4 k-points) to 8.6 min (6 k-points) on 16 vCPUs (AMD EPYC), summing to 23 min.", "Together these used 26 vCPU-hours and 4 s of an H100.", "These runs were for 6 cuts of its faces together."]}}